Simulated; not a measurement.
{"formula": "Li2ZnGe", "space_group": "F-43m", "property": "Bader charges", "method": {"name": "r²SCAN, with Bader's analysis of the density", "program": "our DFT code", "known_error": "In our tests on over 100 crystals, our DFT code's and VASP's mean charges of an element differed by 0.01 e in the median, and by about 0.3 e at most, in perchlorates, where our DFT code's match a calculation with all the electrons."}, "notes": ["A Bader charge is not an oxidation state: in a salt it's usually smaller, and in an alloy it also counts how the atoms share the space.", "Our own script averages the atoms' charges, and gives any maximum of the density on a bond between two like atoms of a non-metal or metalloid to those atoms.", "The remaining notes are on the crystal's structure and ground state.", "A real form can lie above another if it is made at high pressure or temperature. DFT can also misrank two forms, as r²SCAN puts rutile above anatase, and hcp Co above bcc."], "caution": "The crystal's structure or ground state is in some doubt; see the notes after the results.", "values": {"mean_charges_e": {"Li": 0.86, "Zn": -0.23, "Ge": -1.49}, "mean_basin_volumes_Å3": {"Li": 3.5, "Zn": 19.3, "Ge": 30.4}}, "structure": {"cell": {"a": 6.099}, "sites": [["Li", "4a", 0, 0, 0], ["Li", "4c", 0.25, 0.25, 0.25], ["Zn", "4b", 0.5, 0.5, 0.5], ["Ge", "4d", 0.75, 0.75, 0.75]], "relaxed_in": "r²SCAN", "starting_structure": "a measured one from the Crystallography Open Database"}, "ground_state": {"method": "r²SCAN", "program": "our DFT code", "energy_above_hull_meV_per_atom": 25, "magnetic_order": "none"}, "notes_on_the_results": {"notes": ["The remaining notes are on the crystal's structure and ground state.", "The crystal lies 25 meV per atom above another structure of this formula, one from the Materials Project in space group P-3m1.", "In r²SCAN, a gap as narrow as this crystal's is often half the real one, or less."]}, "run_times": {"this_property": ["Our DFT code, r²SCAN single point with Bader charges (4 atoms, 9×9×9 k-mesh): 3 s on 4 vCPUs (AMD EPYC)."]}}